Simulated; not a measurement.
{"formula": "CaSnSb", "space_group": "P4/nmm", "property": "electric field gradients and quadrupole couplings", "method": {"name": "r²SCAN+rVV10", "program": "dft", "known_error": "In our tests on 74 crystals, 83 quadrupole couplings of various elements lay typically 10% from the measured ones, and within 25% four times in five, though small ones can be far off."}, "notes": ["The gradients are for atoms at rest. Vzz is the tensor's principal value of largest size. A coupling is the size of eQVzz/h, for the isotope's tabulated quadrupole moment Q (Stone, IAEA, INDC(NDS)-0833, 2021).", "Spin–orbit coupling is left out, which can move the gradients at and beside Sn and Sb. In our tests it moved some heavy elements' by next to nothing, and Bi's in Bi₂Se₃ by over half."], "caution": "Some of these results are doubtful; see the notes after them.", "structure": {"origin_choice": 2, "cell": {"a": 4.438, "c": 9.356}, "sites": [["Ca", "2c", 0.25, 0.25, 0.175], ["Sn", "2c", 0.25, 0.25, 0.5366], ["Sb", "2c", 0.25, 0.25, 0.8319]], "relaxed_in": "r²SCAN+rVV10", "starting_structure": "a calculated one from the Alexandria database"}, "values": {"sites": {"Ca": {"Vzz_1e21_V_per_m2": 3.47, "asymmetry": 0.0, "isotope": "43Ca", "quadrupole_coupling_size_MHz": 3.42, "highest_NQR_line_MHz": 0.733}, "Sn": {"Vzz_1e21_V_per_m2": -13.6, "asymmetry": 0.0}, "Sb": {"Vzz_1e21_V_per_m2": 26.6, "asymmetry": 0.0, "Vzz_axis": "along c (towards a neighbouring Sn)", "isotope": "121Sb", "quadrupole_coupling_size_MHz": 349, "highest_NQR_line_MHz": 105}}}, "ground_state": {"method": "r²SCAN+rVV10", "program": "dft", "energy_above_hull_meV_per_atom": 44, "magnetic_order": "none"}, "notes_on_the_results": {"notes": ["By Löwdin's projections, Sb's p orbital along the axis of Vzz holds 1.09 electrons, and the two across it 1.44 each on average. These counts move charge from anions to cations, so they compare only between sites with like neighbours, and to about 0.03 electron. In our tests such counts followed large changes of a gradient, but not always those of about 10%.", "At Ca and Sn, a coarser mesh of k-points may change the gradient by up to a quarter, or by 0.04 × 10²¹ V/m² where it is small."]}, "run_times": {"this_property": ["r²SCAN+rVV10 single point with electric field gradients (6 atoms, 2,028 k-points): 10 s on 16 vCPUs (AMD EPYC).", "r²SCAN+rVV10 single point with electric field gradients (6 atoms, 980 k-points): 20 s on 4 vCPUs (AMD EPYC).", "r²SCAN+rVV10 single point (6 atoms, 486 k-points): 23 s on 4 vCPUs (AMD EPYC).", "Together these used 5.5 vCPU-minutes."]}}